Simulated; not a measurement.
{"formula": "Ag2AsTeS4", "space_group": "P1", "property": "electric field gradients and quadrupole couplings", "method": {"name": "r²SCAN+rVV10", "program": "dft", "known_error": "In our tests on 74 crystals, 83 quadrupole couplings of various elements lay typically 10% from the measured ones, and within 25% four times in five, though small ones can be far off."}, "notes": ["The gradients are for atoms at rest. Vzz is the tensor's principal value of largest size. A coupling is the size of eQVzz/h, for the isotope's tabulated quadrupole moment Q (Stone, IAEA, INDC(NDS)-0833, 2021). A site's number counts its element's sites in the structure's order.", "Spin–orbit coupling is left out, which can move the gradients at and beside Te. In our tests it moved some heavy elements' by next to nothing, and Bi's in Bi₂Se₃ by over half."], "caution": "Some of these results are doubtful; see the notes after them.", "structure": {"cell": {"a": 5.351, "b": 6.557, "c": 6.863, "alpha": 64.76, "beta": 77.67, "gamma": 65.69}, "sites": [["Ag", "1a", 0, 0, 0], ["Ag", "1a", 0.4201, 0.5506, 0.6608], ["As", "1a", 0.682, 0.0739, 0.4799], ["Te", "1a", 0.8096, 0.6187, 0.0905], ["S", "1a", 0.048, 0.7938, 0.3995], ["S", "1a", 0.1705, 0.3235, 0.99], ["S", "1a", 0.5056, 0.8239, 0.7925], ["S", "1a", 0.8602, 0.2327, 0.6188]], "relaxed_in": "r²SCAN+rVV10", "starting_structure": "a calculated one from the Alexandria database"}, "values": {"sites": {"Ag1": {"Vzz_1e21_V_per_m2": -7.99, "asymmetry": 0.77}, "Ag2": {"Vzz_1e21_V_per_m2": -5.91, "asymmetry": 0.39}, "As": {"Vzz_1e21_V_per_m2": -20.5, "asymmetry": 0.5, "Vzz_axis": "at 55° to its shortest bond (to S)", "isotope": "75As", "quadrupole_coupling_size_MHz": 154, "highest_NQR_line_MHz": 80.2}, "Te": {"Vzz_1e21_V_per_m2": -61.5, "asymmetry": 0.55}, "S1": {"Vzz_1e21_V_per_m2": -15.4, "asymmetry": 0.57, "isotope": "33S", "quadrupole_coupling_size_MHz": 25.9, "highest_NQR_line_MHz": 13.6}, "S2": {"Vzz_1e21_V_per_m2": 17.5, "asymmetry": 0.83, "isotope": "33S", "quadrupole_coupling_size_MHz": 29.4, "highest_NQR_line_MHz": 16.3}, "S3": {"Vzz_1e21_V_per_m2": -15.1, "asymmetry": 0.8, "isotope": "33S", "quadrupole_coupling_size_MHz": 25.4, "highest_NQR_line_MHz": 14.0}, "S4": {"Vzz_1e21_V_per_m2": 13.5, "asymmetry": 0.34, "isotope": "33S", "quadrupole_coupling_size_MHz": 22.6, "highest_NQR_line_MHz": 11.5}}}, "ground_state": {"method": "r²SCAN+rVV10", "program": "dft", "energy_above_hull_meV_per_atom": 81, "magnetic_order": "none"}, "notes_on_the_results": {"notes": ["By Löwdin's projections, As's p orbital along the axis of Vzz holds 1.16 electrons, and the two across it 0.82 each on average. These counts move charge from anions to cations, so they compare only between sites with like neighbours, and to about 0.03 electron. In our tests such counts followed large changes of a gradient, but not always those of about 10%.", "At Ag1, Ag2, Te, S1, S2, S3 and S4, a coarser mesh of k-points may change the gradient by up to a quarter, or by 0.04 × 10²¹ V/m² where it is small.", "Where the asymmetry is near 1, Vzz's sign and axis say little."]}, "run_times": {"this_property": ["r²SCAN+rVV10 single point with electric field gradients, 2 runs (8 atoms): 41 s (1,056 k-points) and 1.7 min (2,145 k-points) on 16 vCPUs (AMD EPYC).", "r²SCAN+rVV10 single point (8 atoms, 486 k-points): 34 s on 16 vCPUs (AMD EPYC).", "Together these used 47 vCPU-minutes."]}}